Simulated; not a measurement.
{"formula": "YTiO3", "space_group": "Cc", "property": "altermagnetism and spin splitting", "method": {"name": "r²SCAN+U (U = 1.4 eV on Ti)", "program": "dft", "known_error": "Its classing of a given order agreed with a second analysis for all 137 antiferromagnets in our tests, and r²SCAN overstated the largest splitting by 40% in the one metal that we set against photoemission (Yang et al., arXiv:2405.12575)."}, "notes": ["These values belong to the calculated collinear order, which may well not be the real one, and another order would have others.", "The remaining notes are on the crystal's structure and ground state.", "r²SCAN+U can choose the wrong magnetic order, or give one to a crystal that really has none.", "A U can give moments to a compound with one d electron that really has none, as it does the metal SrVO₃, and VO₂, whose ions really pair.", "With a U, an order of the d orbitals can distort a crystal far more than it really does."], "caution": "The crystal's structure or ground state is in some doubt; see the notes after the results.", "structure": {"cell": {"a": 10.591, "b": 6.117, "c": 11.811, "beta": 90.35}, "sites": [["Y", "4a", 0, 0.0021, 0], ["Y", "4a", 0.1618, 0.4982, 0.4586], ["Y", "4a", 0.3275, 0.0033, 0.0019], ["Ti", "4a", 0.1846, 0.1871, 0.7336], ["Ti", "4a", 0.3304, 0.3902, 0.2338], ["Ti", "4a", 0.4692, 0.1922, 0.734], ["O", "4a", 0.0047, 0.0045, 0.7166], ["O", "4a", 0.0064, 0.345, 0.0734], ["O", "4a", 0.158, 0.492, 0.2585], ["O", "4a", 0.1631, 0.1481, 0.9036], ["O", "4a", 0.1641, 0.193, 0.5625], ["O", "4a", 0.3184, 0.3535, 0.0717], ["O", "4a", 0.3299, 0.0105, 0.2122], ["O", "4a", 0.3444, 0.3228, 0.3923], ["O", "4a", 0.4808, 0.1782, 0.8961]], "relaxed_in": "r²SCAN+U (U = 1.4 eV on Ti)", "starting_structure": "a calculated one from the Alexandria database"}, "values": {"is_altermagnet": true, "largest_spin_moment_within_a_sphere_μB": 0.65, "wave_type": "d", "mean_splitting_in_the_top_1_eV_of_filled_states_eV": 0.015, "mean_splitting_in_the_bottom_1_eV_of_empty_states_eV": 0.015, "largest_splitting_in_those_filled_states_eV": 0.039, "is_clearly_below_other_sorts_of_order": false, "best_other_order_less_best_altermagnet_meV_per_magnetic_atom": -0.1}, "measured": ["Measured on YTiO3 (Pnma): ordered moment 0.753 μB (for Ti, the component along the 7.6 Å axis, at 2 K, by neutron diffraction, on a powder).", "Measured on YTiO3 (Pnma): ordered moment 0.77 μB (powder, for Ti, low temperature, neutron diffraction)."], "ground_state": {"method": "r²SCAN+U", "program": "dft", "energy_above_hull_meV_per_atom": 43, "magnetic_order": "antiferromagnetic", "kind_of_order_is_decided_in_this_method": false}, "notes_on_the_results": {"notes": ["In the calculated order, spins are parallel out to 6.12 Å, and opposed in all of the Ti1–Ti1 pairs at 6.33 Å and in all at 7.04 Å. An element's sites are numbered as they come in the structure. The real crystal's pattern can be another.", "It is an altermagnet, of d-wave type. No translation or inversion takes one spin's atoms to the other's, but a glide reflection does. So the two spins' bands are split, with a sign that changes across two surfaces through Γ. Of the orders that were searched, the best that isn't an altermagnet lies within 1 meV per magnetic atom of it, which is too close to rank. An order that alternates from cell to cell is no altermagnet. For each of the 5 distinct ways to double the cell, the one that is most like this order was also run, with no atom moved from this order's own relaxed structure. The lowest of those, which alternates across the (2 0 −1) planes, lies within 1 meV per magnetic atom of it, which is too close to rank. The energy that is given for the best other order counts the lowest of the doubled cells too.", "The splittings leave out spin–orbit coupling, and are between each band and the same band of the other spin at its k-point. A mean splitting is over a mesh of 251 k-points that is skewed to keep off the planes where symmetry allows no splitting. The largest splitting found in the top 1 eV of the filled states is 0.039 eV, between −0.74 and −0.70 eV from the valence top, at a point near k = (0.56, 0.33, 0.44). Bands are paired in order of energy, which understates a splitting where they cross. Here k is in the reciprocal axes of the conventional cell.", "Its class and wave type belong to the distorted crystal, and can be others in space group P6_3cm, with which the relaxation began.", "The remaining notes are on the crystal's structure and ground state.", "The crystal's relaxation began in space group P6_3cm with 30 atoms in the primitive cell, and didn't keep that symmetry.", "The crystal lies 43 meV per atom above another structure of this formula, a measured one (COD 2101923) in space group Pnma.", "The magnetic order is undecided, since the lowest states are too close to rank with confidence."]}, "run_times": {"this_property": ["r²SCAN+U single point with band energies (30 atoms, 96 k-points, bands at 125 k-points, spin-polarised): 2.1 min on 16 vCPUs (AMD EPYC).", "r²SCAN+U single point, 6 runs (spin-polarised): from 53 s (30 atoms, 72 k-points) to 2.4 min (60 atoms, 36 k-points) on 16 vCPUs (AMD EPYC), summing to 11 min.", "Together these used 3.6 vCPU-hours."]}}